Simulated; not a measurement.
{"formula": "Ba2YRuO6", "space_group": "Fm-3m", "property": "orbital make-up of the electronic states", "method": {"name": "r²SCAN, with Löwdin's projections of the states", "program": "our DFT code", "known_error": "In our tests on 61 crystals, our DFT code and VASP agreed within 0.05 eV on a centre and 1 point on a share nine times in ten, but another choice of orbitals often changes a share by 10 to 60% of itself, and typically moves a centre by 0.1 eV, or by 0.3 for an early metal's d and 0.7 for a metal's p."}, "notes": ["Our DFT code projects the states on free atoms' orbitals, made orthogonal by Löwdin's method, and our own script averages over energy, so counts and shares are approximate.", "A shell's centre is the mean energy of the middle 80% of its filled states, over all its element's atoms, and its marks are the means around their 10% and 90% points. Its count includes its share of the bonds, so a formally empty shell has one too.", "What a shell has below the lowest energy that is counted, as in the 2s bands of N, O and F, is left out, so its count can be short.", "Energies are from the valence-band top, and states are counted down to −12 eV, or −17 for Ba 5p. A shell may have gaps between its marks, so its centre is a mean and needn't be a level. Weight in a distant band can pull a mark far out, and the centre too.", "The shares of the highest filled and the lowest empty state are means over any states that are degenerate with them. Those within 0.3 eV can differ, since a flatter band nearby can outweigh that state.", "The rest of the states lies in shells that aren't named, such as most elements' outer s, or in no orbital, as between the atoms. Most metals' empty p shells aren't projected on, so their neighbours' counts and shares take in part of that weight.", "The empty d shell of Ba is projected on for the shares, and not for the counts.", "The d shells of Ba and Y are wide enough to take in part of the neighbours' states, so their weight in the filled states can be too high.", "These states are calculated without spin–orbit coupling, which would split Ba 5p.", "The remaining notes are on the crystal's structure and ground state.", "r²SCAN can choose the wrong magnetic order, or give one to a crystal that really has none."], "caution": "The crystal's structure or ground state is in some doubt; see the notes after the results.", "values": {"filled_shells": {"Ba 5p": {"electrons_per_atom": 5.9, "centre_eV": -11.38, "lower_mark_eV": -11.6, "upper_mark_eV": -10.6}, "Y 4d": {"electrons_per_atom": 1.4, "centre_eV": -3.21, "lower_mark_eV": -7.3, "upper_mark_eV": -1.4}, "Ru 4d": {"electrons_per_atom": 5.5, "centre_eV": -4.22, "lower_mark_eV": -5.6, "upper_mark_eV": -0.4}, "O 2p": {"electrons_per_atom": 5.0, "centre_eV": -2.55, "lower_mark_eV": -5.0, "upper_mark_eV": -1.0}}, "shares_within_0.3_eV_of_the_valence_band_top_percent": {"O 2p": 55, "Ru 4d": 38, "Ba 5d": 3, "Y 4d": 1, "the rest": 3}, "shares_within_0.3_eV_of_the_conduction_band_bottom_percent": {"Ru 4d": 63, "O 2p": 20, "Y 4d": 11, "Ba 5d": 4, "the rest": 2}, "shares_of_the_highest_filled_state_percent": {"O 2p": 57, "Ru 4d": 38, "Ba 5d": 3, "the rest": 2}, "shares_of_the_lowest_empty_state_percent": {"Ru 4d": 65, "O 2p": 14, "Y 4d": 14, "Ba 5d": 5, "the rest": 2}}, "structure": {"cell": {"a": 8.353}, "sites": [["Ba", "8c", 0.25, 0.25, 0.25], ["Y", "4a", 0, 0, 0], ["Ru", "4b", 0.5, 0.5, 0.5], ["O", "24e", 0.2658, 0, 0]], "relaxed_in": "r²SCAN", "starting_structure": "a measured one from the Crystallography Open Database"}, "ground_state": {"method": "r²SCAN", "program": "our DFT code", "energy_above_hull_meV_per_atom": 0, "magnetic_order": "antiferromagnetic"}, "notes_on_the_results": {"notes": ["The highest energy at which Ba 5p holds most of the states is −11.15 eV, and the next band begins 5.20 eV above that.", "The remaining notes are on the crystal's structure and ground state.", "Without a U, the gap in r²SCAN of a compound with moments on an open d shell can be several times too narrow.", "The ground state leaves out spin–orbit coupling, which is strong on Ru, and can change or remove the moments, and with them the order and any gap."]}, "run_times": {"this_property": ["Our DFT code, r²SCAN single point with density of states, 2 runs (20 atoms, 100 k-points, 700-point k-mesh for the density of states, spin-polarised): 50 to 58 s each on 16 vCPUs.", "Of these, the runs added for the analysis of the shells used 15 vCPU-minutes.", "Of these, the runs added for the analysis of the band edges used 13 vCPU-minutes."]}}